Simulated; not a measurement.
{"series": "on bare W(110): TaL₅ dissociates at its bond to L", "what_changes": "the ligand L", "about": "These values are gathered from the members' own records, and the series may have further members that aren't given here. A pair of members is compared in the methods that have both. The methods disagree on it if two put it in opposite orders, each by more than any stated margin, and it's otherwise too close to tell if one is within that margin. Signs are counted likewise. A percentage is null where the mean size is within the margin. Agreement between methods doesn't show that they're right.", "quantities": [{"quantity": "the reaction energy, in eV", "methods_and_checks": ["Plane-wave PAW DFT on slabs in the DFT code, with no zero-point terms. A learned potential proposed the structures, r²SCAN+rVV10 converged them, and any other method is a single point on those. This sort of step missed our check against measurements. Against 10 barriers from the gas to the dissociation of H₂, CH₄ and NH₃ on elemental metals, derived from experiments, r²SCAN+rVV10 was off by 0.34 eV on average (55% of their mean size), and too low in 9. Of 24 differences over 0.3 eV between those cases, r²SCAN+rVV10 had the right sign in 24, and was off by 0.26 eV (35%) on average. Most of the references are for a rigid face, where ours relaxes. That of H₂ on Ru is on the way in from the gas, where ours is a later saddle. No precursor was checked. RPBE has no dispersion term, so can put a state that dispersion binds, as it does a large adsorbed molecule, far too high. The methods' agreement is therefore also counted without it."], "members": [{"member": "Cl", "r²SCAN+rVV10": -5.52, "rev-vdW-DF2": -4.97, "RPBE": -2.98}, {"member": "NMe₂", "note": "Its own record lists a doubt.", "r²SCAN+rVV10": -4.71, "rev-vdW-DF2": -4.03, "RPBE": -0.38}], "agreement": {"margin": 0.03, "all methods but RPBE": {"on_each_member's_sign": {"agree": 2, "disagree": 0}, "on_each_pair's_order": {"agree": 1, "disagree": 0}}, "all methods": {"on_each_member's_sign": {"agree": 2, "disagree": 0}, "on_each_pair's_order": {"agree": 1, "disagree": 0}}, "rev-vdW-DF2 against r²SCAN+rVV10": {"on_each_member's_sign": {"agree": 2, "disagree": 0}, "on_each_pair's_order": {"agree": 1, "disagree": 0}, "mean_difference": 0.615, "mean_absolute_difference_as_percent_of_the_mean_size": 12.0, "mean_absolute_difference_in_changes_between_members_as_percent_of_their_mean_size": 16.0}, "RPBE against r²SCAN+rVV10": {"on_each_member's_sign": {"agree": 2, "disagree": 0}, "on_each_pair's_order": {"agree": 1, "disagree": 0}, "mean_difference": 3.43, "mean_absolute_difference_as_percent_of_the_mean_size": 67.2, "mean_absolute_difference_in_changes_between_members_as_percent_of_their_mean_size": 221.0}}}]}